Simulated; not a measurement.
{"formula": "CsCr(CO3)2", "space_group": "R-3", "property": "phonon spectrum", "method": {"name": "harmonic phonons by finite displacements in r²SCAN+U", "program": "The DFT code for the forces and phonopy 4.13 for the interpolation, with our own scripts for the force constants and sums", "known_error": "In our tests of r²SCAN on magnetic insulators, mostly with a U, the highest optical frequency at Γ, without any longitudinal shift, was typically 1% from the measured one and at worst 35% (17 crystals), and the entropy, which lacks the spins' part, up to 22% too low (4)."}, "notes": ["The force constants are from frozen waves at 4 distinct wavevectors, on a superlattice that is at least 9 Å across.", "The LO–TO splitting is from Born charges and ε∞ found by perturbation theory with PBEsol+U, on the crystal as relaxed in PBEsol+U, with a U of 2.8 eV on Cr, so the longitudinal modes and the highest frequency are less sure than the rest.", "The optical frequencies at Γ are without the shift of the longitudinal modes.", "On a superlattice under 10 Å across the displacements may be off by 5% or more, since it has few of the long waves on which they rest.", "The sums over the modes are given whether or not the crystal survives to each temperature, and leave out anharmonicity, thermal expansion and the spins' part.", "An instability between the calculated wavevectors could be missed, as could a weak one to a uniform strain.", "The Debye temperature is that of a Debye spectrum with the same mean frequency, and can lie far from the usual one, which rests on the sound waves.", "The dispersion's lines are in the reciprocal axes of the conventional cell, and run from Γ up to the wave that doubles the primitive cell. A point with * is interpolated, which is least sure for the lowest branches, and can make a real mode imaginary. At ζ = 0 the longitudinal modes have their shift for that direction. On a superlattice under 10 Å across, a low mode with * can be off by half or more, as one was in our test of HfVGe.", "Wavevectors q are in the reciprocal axes of the conventional cell.", "The remaining notes are on the crystal's structure and ground state.", "In our tests on oxides, the gap in r²SCAN with a U missed measured ones by 0.5 eV on average, and was about as often too wide as too narrow.", "r²SCAN+U can choose the wrong magnetic order, or give one to a crystal that really has none."], "caution": "The crystal's structure or ground state is in some doubt; see the notes after the results.", "values": {"has_imaginary_modes": false, "highest_frequency_cm-1": 1545, "optical_frequencies_at_gamma_cm-1": [65, 65, 109, 167, 167, 221, 241, 241, 241, 341, 341, 364, 396, 396, 427, 713, 713, 716, 716, 857, 860, 1117, 1120, 1385, 1385, 1414, 1414], "highest_longitudinal_frequency_at_gamma_cm-1": 1527, "frequencies_at_zone_boundary_cm-1": {"q = (0, 0, 3/2)": [44, 44, 47, 47, 94, 102, 166, 166, 220, 242, 243, 243, 339, 339, 366, 397, 397, 459, 713, 713, 716, 716, 860, 867, 1119, 1120, 1387, 1387, 1411, 1411], "q = (0, 1/2, 1)": [47, 56, 76, 96, 147, 156, 190, 215, 232, 235, 265, 276, 312, 322, 372, 374, 379, 428, 704, 712, 717, 723, 856, 858, 1116, 1116, 1408, 1408, 1414, 1545], "q = (1/2, 0, 1/2)": [50, 63, 77, 96, 146, 155, 188, 217, 231, 233, 265, 278, 307, 318, 371, 372, 384, 429, 704, 714, 716, 724, 855, 858, 1116, 1116, 1406, 1414, 1422, 1537]}, "dispersion_cm-1": {"(ζ, 0, 0)": {"ζ = 0": [0, 0, 0, 65, 72, 109, 167, 167, 221, 241, 241, 246, 341, 341, 364, 396, 427, 461, 713, 713, 716, 717, 857, 860, 1117, 1120, 1385, 1414, 1414, 1527], "ζ = 3/4*": [46, 49, 66, 93, 105, 156, 171, 195, 214, 237, 252, 258, 326, 333, 361, 389, 416, 434, 710, 711, 717, 719, 858, 859, 1113, 1117, 1396, 1413, 1428, 1501], "ζ = 3/2": [47, 56, 76, 96, 147, 156, 190, 215, 232, 235, 265, 276, 312, 322, 372, 374, 379, 428, 704, 712, 717, 723, 856, 858, 1116, 1116, 1408, 1408, 1414, 1545]}, "(ζ, ζ, 0)": {"ζ = 0": [0, 0, 0, 65, 72, 109, 167, 167, 221, 241, 241, 246, 341, 341, 364, 396, 427, 461, 713, 713, 716, 717, 857, 860, 1117, 1120, 1385, 1414, 1414, 1527], "ζ = 1/3*": [55, 57, 77, 118, 166, 167, 217, 221, 225, 237, 245, 246, 316, 320, 364, 389, 396, 397, 709, 713, 713, 719, 857, 857, 1115, 1115, 1394, 1429, 1439, 1521], "ζ = 1/2": [47, 56, 76, 96, 147, 156, 190, 215, 232, 235, 265, 276, 312, 322, 372, 374, 379, 428, 704, 712, 717, 723, 856, 858, 1116, 1116, 1408, 1408, 1414, 1545]}, "(0, 0, ζ)": {"ζ = 0": [0, 0, 0, 65, 65, 142, 167, 167, 221, 241, 241, 241, 341, 341, 364, 396, 396, 456, 713, 713, 716, 716, 860, 866, 1118, 1120, 1385, 1385, 1414, 1414], "ζ = 3/4*": [25, 25, 52, 60, 60, 130, 167, 167, 220, 242, 242, 242, 340, 340, 365, 397, 397, 457, 713, 713, 716, 716, 860, 867, 1119, 1120, 1386, 1386, 1413, 1413], "ζ = 3/2": [44, 44, 47, 47, 94, 102, 166, 166, 220, 242, 243, 243, 339, 339, 366, 397, 397, 459, 713, 713, 716, 716, 860, 867, 1119, 1120, 1387, 1387, 1411, 1411]}}, "density_of_states": {"bin_width_cm-1": 100, "percent_of_modes": [13, 11, 16, 15, 5, 0, 0, 13, 7, 0, 0, 7, 0, 2, 8, 3]}, "mean_frequency_cm-1": 557, "mean_frequency_by_element_cm-1": {"Cs": 64, "Cr": 309, "C": 1005, "O": 531}, "debye_temperature_of_the_mean_frequency_K": 1068, "widest_gap_cm-1": 265, "branch_groups": [{"branches": 12, "range_cm-1": [0, 278], "kinetic_energy_percent": {"O": 57, "Cs": 25, "Cr": 12}}, {"branches": 2, "range_cm-1": [307, 341], "kinetic_energy_percent": {"O": 89}}, {"branches": 4, "range_cm-1": [360, 461], "kinetic_energy_percent": {"O": 55, "Cr": 37}}, {"branches": 4, "range_cm-1": [703, 724], "kinetic_energy_percent": {"O": 90}}, {"branches": 2, "range_cm-1": [855, 867], "kinetic_energy_percent": {"C": 76, "O": 24}}, {"branches": 2, "range_cm-1": [1113, 1120], "kinetic_energy_percent": {"O": 100}}, {"branches": 4, "range_cm-1": [1385, 1545], "kinetic_energy_percent": {"C": 73, "O": 27}}], "zero_point_energy_meV_per_atom": 103.5, "vibrational_free_energy_meV_per_atom": {"50 K": 103, "100 K": 101, "200 K": 92, "298 K": 76, "600 K": -1, "1000 K": -152}, "vibrational_entropy_J_per_K_mol_atoms": {"50 K": 2.1, "100 K": 5.6, "200 K": 12.3, "298 K": 17.9, "600 K": 30.5, "1000 K": 41.7}, "isochoric_heat_capacity_J_per_K_mol_atoms": {"50 K": 3.3, "100 K": 7.2, "200 K": 12.3, "298 K": 15.4, "600 K": 20.6, "1000 K": 23.0}, "isochoric_specific_heat_at_298_K_J_per_g_K": 0.506, "mean_on_site_force_constant_N_per_m": {"Cs": 38, "Cr": 363, "C": 872, "O": 406}, "rms_displacement_along_one_axis_at_298_K_Å": {"Cs": 0.132, "Cr": 0.078, "C": 0.084, "O": 0.101}, "rms_displacement_along_one_axis_at_0_K_Å": {"Cs": 0.047, "Cr": 0.039, "C": 0.05, "O": 0.059}, "rms_displacement_by_axis_at_298_K_Å": {"Cs": {"c": 0.11, "perpendicular to c": 0.141}, "Cr": {"c": 0.098, "perpendicular to c": 0.066}, "C": {"c": 0.098, "perpendicular to c": 0.076}, "O": {"c": 0.124, "perpendicular to c": 0.087}}}, "structure": {"cell": {"a": 4.803, "c": 20.67}, "sites": [["Cs", "3a", 0, 0, 0], ["Cr", "3b", 0, 0, 0.5], ["C", "6c", 0, 0, 0.2193], ["O", "18f", 0.0442, 0.4286, 0.8882]], "relaxed_in": "r²SCAN+U (U = 1 eV on Cr)", "starting_structure": "a calculated one, made by putting other elements into a structure from the Materials Project or the Crystallography Open Database and relaxing it with the learned potential PET-OMat"}, "ground_state": {"method": "r²SCAN+U", "program": "dft", "energy_above_hull_meV_per_atom": 0, "magnetic_order": "ferromagnetic", "kind_of_order_is_decided_in_this_method": false}, "notes_on_the_results": {"notes": ["The zone's boundary is listed only where a wave doubles the cell. The softest mode there has 57% of its kinetic energy on O, 30% on Cr and 14% on C, and moves the atoms mostly perpendicular to c.", "The forces are those of its calculated ferromagnetic order at 0 K.", "The remaining notes are on the crystal's structure and ground state.", "The magnetic order is undecided, since the lowest states are too close to rank with confidence."]}, "run_times": {"this_property": ["r²SCAN+U single point (10 atoms, 128 k-points, spin-polarised): 22 s on 4 vCPUs (Intel Xeon).", "r²SCAN+U single point, 50 runs (spin-polarised): from 7 s (10 atoms, 128 k-points) to 42 s (20 atoms, 64 k-points) on 16 vCPUs, summing to 13 min.", "PBEsol+U single point, 2 runs (10 atoms, spin-polarised): 5 s (81 k-points) and 14 s (320 k-points) on 4 vCPUs (Intel Xeon).", "PBEsol+U relaxation (10 atoms, 81 k-points, spin-polarised, 6 steps): 10 s on 4 vCPUs (Intel Xeon).", "PBEsol+U single point with band energies (10 atoms, 320 k-points, bands at 69 k-points, spin-polarised): 7 s on 16 vCPUs (Intel Xeon).", "PBEsol+U single point with band energies, 2 runs (10 atoms, 320 k-points, spin-polarised): 14 s (bands at 19 k-points) and 15 s (bands at 40 k-points) on 4 vCPUs (Intel Xeon).", "PBEsol+U DFPT permittivity and Born charges with their ground state (10 atoms, 108 k-points, further k-points of its own for the field's response, spin-polarised): 13 s on 16 vCPUs (Intel Xeon).", "phonopy, phonon spectrum and thermal properties from given force constants (10 atoms): 5 s on 4 vCPUs (Intel Xeon).", "phonopy, phonon density of states from given force constants (10 atoms): 3 s on 4 vCPUs (Intel Xeon).", "phonopy, phonon dispersion from given force constants (10 atoms): 3 s on 4 vCPUs (Intel Xeon).", "Together these used 3.7 vCPU-hours."]}}